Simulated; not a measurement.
{"formula": "Y2Ti4Cu3N3", "space_group": "C2/c", "property": "relaxed structure and formation energy", "method": {"name": "r²SCAN", "program": "dft", "known_error": "On compounds other than oxides and halides in our tests, it missed measured formation enthalpies by 0.06 eV per atom and volumes by 1.6% on average. Its competing phases and elements may have used any of our builds. Put on one zero, their energies agreed within 0.13 meV per atom in nine of ten, but about one magnetic run in fifty ended in another state."}, "notes": ["A learned potential took the relaxation's first steps, and DFT finished it. No distortion of lower symmetry was looked for, except any that an order of spins or orbitals brings, so the crystal may be unstable against one.", "The hull is built from a list of measured and predicted phases of these elements, in the same method. Most of those were relaxed by a learned potential and then loosely by DFT, which in a few left the potential's cell as it was.", "In our tests the cohesive energies of 22 transition metals missed by 0.4 eV per atom on average, and a compound carries its elements' errors in proportion.", "The states at the Fermi level are averaged over about 0.1 eV.", "A label such as Ti1 counts that element's sites, in the structure's order.", "The formation energy is relative to hcp Y (ferromagnetic in r²SCAN, unlike the real metal; the moments lower that metal by about 40 meV per Y atom), ω-Ti (lower in r²SCAN than its usual form), fcc Cu and N₂ molecules.", "Our list of phases has no other structure of this formula, so none was compared."], "values": {"formation_energy_eV_per_atom": -1.065, "energy_above_hull_meV_per_atom": 71, "cohesive_energy_eV_per_atom": 5.48, "band_gap_eV": 0.0, "states_at_fermi_level_per_eV_per_atom": 0.65, "unenhanced_sommerfeld_coefficient_mJ_per_K2_per_mol_of_atoms": 1.54, "density_g_per_cm3": 6.06, "volume_Å3_per_atom": 13.74, "magnetic_order": "none", "dimensions_of_bonding": 3, "is_polar": false, "nearest_neighbours_Å": {"Ti–N": 2.06, "Y–N": 2.41, "Cu–Cu": 2.67}, "neighbours": {"Y": "3 N (1 at 2.41 and 2 at 2.43 Å), 8 Ti at 3.08 to 3.20 Å, 6 Cu at 3.13 to 3.24 Å and 2 Y at 3.45 and 3.65 Å", "Ti1 and Ti2": "3 N at 2.06 to 2.07 Å, 3 Cu at 2.72 to 2.74 Å, 5 Ti at 2.82 to 3.13 Å and 4 Y at 3.08 to 3.20 Å", "Cu1 and Cu2": "4 Cu at 2.67 to 2.68 Å, 4 Ti at 2.72 to 2.74 Å and 4 Y at 3.13 to 3.24 Å", "N1 and N2": "4 Ti at 2.06 to 2.07 Å and 2 Y at 2.41 to 2.43 Å [NTi₄Y₂ octahedron, angles 86 to 98°]"}, "lowest_mixture_of_other_formulas": [{"formula": "YCu2", "space_group": "Imma", "share_of_atoms": 0.375, "formation_energy_eV_per_atom": -0.244, "structure_is_from": "the Materials Project"}, {"formula": "Ti2N", "space_group": "P4_2/mnm", "share_of_atoms": 0.312, "formation_energy_eV_per_atom": -1.458, "structure_is_from": "the Materials Project"}, {"formula": "Ti6N5", "space_group": "C2/m", "share_of_atoms": 0.229, "formation_energy_eV_per_atom": -1.854, "structure_is_from": "Alexandria"}, {"formula": "YN", "space_group": "Fm-3m", "share_of_atoms": 0.083, "formation_energy_eV_per_atom": -1.959, "structure_is_from": "the Materials Project"}], "energy_above_that_mixture_meV_per_atom": 71}, "structure": {"cell": {"a": 9.253, "b": 5.362, "c": 13.656, "beta": 103.15}, "sites": [["Y", "8f", 0.0415, 0.0818, 0.8796], ["Ti", "8f", 0.1098, 0.4093, 0.081], ["Ti", "8f", 0.2266, 0.4194, 0.4189], ["Cu", "4e", 0, 0.4245, 0.25], ["Cu", "8f", 0.2463, 0.1625, 0.2506], ["N", "4c", 0.25, 0.25, 0], ["N", "8f", 0.0867, 0.2603, 0.5]], "relaxed_in": "r²SCAN", "before_relaxation": {"source": "a calculated one from the Open Quantum Materials Database", "space_group": "C2/c", "cell": {"a": 9.303, "b": 5.384, "c": 13.69, "beta": 103.15}, "sites": [["Y", "8f", 0.0415, 0.082, 0.8802], ["Ti", "8f", 0.1097, 0.409, 0.0805], ["Ti", "8f", 0.2269, 0.4198, 0.4195], ["Cu", "4e", 0, 0.4214, 0.25], ["Cu", "8f", 0.2476, 0.163, 0.2505], ["N", "4c", 0.25, 0.25, 0], ["N", "8f", 0.0863, 0.2587, 0.5]]}}, "notes_on_the_results": {"notes": ["Through its 3 N, Y shares edges with 1 Y and 2 Ti, and corners with 1 Y (Y–N–Y 180°) and 8 Ti. Through its 3 N, each Ti shares edges with 1 Y and 2 Ti, and corners with 4 Y and 5 Ti (Ti–N–Ti 94 to 180°). That count leaves out Cu.", "No lower state came from starting with parallel or opposed spins. The first, coarse run had moments, which died in the relaxation."]}, "run_times": {"relaxation_and_ground_state": ["The learned potential PET-MAD, first guess at the structure, which DFT may not use (24 atoms): 16 s on 4 vCPUs (AMD EPYC).", "r²SCAN single point, 12 runs: from 10 s (24 atoms, 36 k-points, spin-polarised) to 2.0 min (24 atoms, 96 k-points, spin-polarised, light settings) on 16 vCPUs, summing to 8.4 min.", "r²SCAN relaxation, 2 runs (24 atoms, 120 k-points, spin-polarised, 5 steps): 35 to 75 s each on 16 vCPUs.", "r²SCAN single point with band energies (24 atoms, 144 k-points, bands at 215 k-points): 71 s on 16 vCPUs (Intel Xeon).", "Together these used 3.1 vCPU-hours."]}}